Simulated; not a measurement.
{"subject": "Diffusion of one Ru adatom on Cu(111) with a quarter monolayer of I", "series": ["Adatoms on Cu(111) with a quarter monolayer of I, in which the adatom changes", "Ru adatoms on Cu(111), with a quarter monolayer of an adsorbate, in which the adsorbate changes"], "substrate": "The cell has Cu₆₄I₄ and one adatom, in 10.07 × 10.07 Å at 60°, and is 23.6 Å high. It was cut from the fcc crystal (a = 3.561 Å in r²SCAN+rVV10), with close-packed rows along x, and its lowest 32 atoms are held. The added element's arrangement is a chosen model, p(2×2) and begun in the fcc hollows, and wasn't compared with others, such as mixed, clustered or misfitted ones. The clean slab was relaxed in each semilocal method, also from one random shake, which found nothing lower by over 0.02 eV. No other reconstruction was tried, whatever the real face does.", "method": {"r²SCAN+rVV10": "Plane-wave PAW in the DFT code, with a cutoff of 450 eV (the middle of a smooth one), 3 × 3 k-points centred on Γ, Gaussian smearing of 0.15 eV extrapolated to zero, and a dipole correction. Spin is collinear, with a free moment. Each site and saddle is converged to 0.03 eV/Å on DFT's own forces, and each saddle's DFT curvature along its path is negative or nearly zero, unless a doubt says otherwise. Forces had an SCF tolerance of 1e-6 eV an atom, which is looser than the default. Each energy had the default, and the program's search for lower electronic states.", "PBEsol": "Converged in the same way at its own lattice constant (+0.1%), with a cutoff of 420 eV. r²SCAN+rVV10's points didn't give its barriers, so it had a search of its own, from those paths.", "RPBE": "Converged in the same way at its own lattice constant (+3.2%), with a cutoff of 420 eV. r²SCAN+rVV10's points didn't give its barriers, so it had a search of its own, from those paths.", "search": "The learned potential PET-MAD-S v1.6.0 and then PET-OMat-S v1.0.0, corrected to this case's 126 r²SCAN+rVV10 points, proposed the structures. From 9 unlike places it found 8 sites and traced 25 paths between sites. Exchange with the surface's atoms isn't covered. Every energy here is DFT's, but which sites a saddle joins, and the stability of each point in other directions, rest on that corrected potential.", "left_out": "The energies have no zero-point or thermal part, and no spin–orbit coupling. The cell is neutral, and the surface has no defects but those named."}, "known_errors": ["No measurement on a strained, capped, alloyed or partly covered metal was compared. Against 87 measured barriers on flat faces, mostly of metals, r²SCAN+rVV10's median error is 26% (0.08 eV), more often too high than too low, which misses our mark of 20%. Between cases that share an adatom or a substrate and differ by over 0.1 eV, it has the right order in 169 of 186 pairs, with a mean error of 47% of the mean difference. The measurements have errors too, and those of different laboratories sometimes differ severalfold. On the 67 that all three have, the median errors are 25% in r²SCAN+rVV10, 26% in PBEsol and 19% in RPBE.", "Against 26 measured adsorption energies of metal atoms, nearly all on metals, r²SCAN+rVV10's median error is 26% (0.53 eV; always guessing the measured median gives 15%), and it binds too strongly in 21. That misses our mark of 10%.", "A harder search from other starts, begun on another potential, was made for 24 random cases of this sort. It changed none of 31 barriers by over 0.03 eV, and 2 more had a value in only one of the searches. Rearranged structures are only met by chance, and it met one over 0.1 eV below the usual search's lowest in 1 of those cases. In one its lowest site was 1.6 eV (20%) higher.", "In 15 random cases on flat metals, two more layers with a finer k-mesh and more vacuum changed barriers by a mean of 0.01 eV (2% of their mean size) and at most 0.03 eV, and adsorption energies by a mean of 0.04 eV (1% or less of their mean size) and at most 0.14 eV. In 1 case the larger cell gave no barrier. In one more the two cells' lowest sites were unlike structures, 2.8 eV apart.", "In 11 random cases on flat metals, a wider cell changed barriers by a mean of 0.01 eV (3% of their mean size) and at most 0.07 eV, and adsorption energies by a mean of 0.04 eV (1% of their mean size) and at most 0.11 eV. In one more the two cells' lowest sites were unlike structures, 1.1 eV apart."], "meanings": "An adsorption energy is from the clean slab and the free atom, and is negative where the atom binds. A barrier for hopping is the highest saddle on the lowest route that was found from the adatom's lowest site to a copy of it, less that site's energy. A structure counts as rearranged, and not as a site, if an atom of the slab has left its place, or if the adatom lies over 2 Å below where it would touch the slab from above (by covalent radii). The capping I isn't counted in that height, so a site may lie between the caps or under them. At a site the I may have moved to the next hollow, but not off the slab.", "doubts": ["Some of these results are doubtful; see the notes after them."], "energies_eV": {"barrier for hopping, in the easiest direction": {"r²SCAN+rVV10": 0.16, "PBEsol": 0.216, "RPBE": 0.105}, "adsorption energy": {"r²SCAN+rVV10": -4.211, "PBEsol": -5.161, "RPBE": -3.521}, "adsorption energy in the rearranged structure": {"r²SCAN+rVV10": -4.425}}, "agreement_between_methods": ["The barrier for hopping spans 0.111 eV among these 3 methods, or 69% of their mean size.", "The adsorption energy spans 1.640 eV among these 3 methods, or 38% of their mean size.", "They agree on the sign of each energy that more than one of them gives."], "rates_per_second": {"about": "At 25, 100, 250 and 400 °C, for crossing one copy of that saddle from the site that its barrier counts from, by transition-state theory with no tunnelling or recrossing. Every method takes r²SCAN+rVV10's prefactors, which treat the adatom alone, on a held slab, as a quantum harmonic oscillator. The prefactors haven't been checked against measurements, and an error of 0.1 eV in a barrier changes a rate 49-fold at 25 °C and 5.6-fold at 400 °C.", "hopping, in the easiest direction": {"prefactor": "3.6e12, 3.6e12, 3.5e12, 3.5e12 (from vibrations of 2.9, 4.3 and 4.7 THz at the site, and 3.8 and 4.3 THz across the saddle)", "note": "The barrier is under 3 kT from 250 °C in RPBE, and from 400 °C in r²SCAN+rVV10. The motion is then no longer by separate hops, and the rate is only a scale.", "r²SCAN+rVV10": "7.1e9, 2.5e10, 1.0e11, 2.2e11", "PBEsol": "8.0e8, 4.3e9, 2.9e10, 8.5e10", "RPBE": "6.0e10, 1.4e11, 3.4e11, 5.8e11", "fastest_over_slowest": "75, 32, 12, 6.8"}}, "routes_in_r²SCAN+rVV10": {"barrier for hopping, in the easiest direction": "Routes of this height span the whole plane. On the corrected potential one of them has 10 moves, of 0.1, 0.2, 1.4, 0.9, 1.5, 0.1, 1.3, 0.1, 0.2 and 0.1 Å, and advances by (2.5, 4.4) Å. A move of under 0.3 Å is the surface's own rearrangement, such as a dimer's flip."}, "sites_and_saddles_in_r²SCAN+rVV10": {"lowest site": {"nearest_neighbours_A": "1 Cu at 2.40, 1 Cu at 2.56, 1 Cu at 2.68, 2 I at 2.71, 1 I at 2.93", "height_over_the_clean_slab's_outermost_atom_A": -0.28, "most_displaced_atom_of_the_slab": "I, by 1.05 Å, with its neighbours 1 Cu at 2.67, 1 Cu at 2.69, 1 Ru at 2.93, 1 Cu at 3.12 Å", "adatom's_Bader_charge_e": 0.22, "adatom's_Hirshfeld_moment_muB": 1.85, "cell's_moment_muB": 2.43, "change_in_the_work_function_eV": -0.14, "atoms_around_the_adatom_A": "Ru 0.00 0.00 0.00; Cu 0.18 1.08 -2.13; Cu -1.07 -1.19 -2.00; Cu 1.42 -1.17 -1.95; I -2.65 -0.23 0.50; I 2.64 -0.45 0.46; I 0.15 2.90 0.42; Cu -2.31 1.01 -1.91; Cu 2.69 1.01 -1.93; Cu 0.18 -3.32 -1.93; Cu -1.08 3.25 -1.93; Cu 1.44 3.24 -1.92; Cu -1.09 0.30 -4.03"}, "saddle of the hop": {"energy_over_the_lowest_site_eV": 0.16, "nearest_neighbours_A": "1 Cu at 2.44, 1 Cu at 2.63, 1 I at 2.69, 1 I at 2.78, 1 Cu at 2.80, 1 I at 2.82", "height_over_the_clean_slab's_outermost_atom_A": -0.19, "most_displaced_atom_of_the_slab": "I, by 0.92 Å, with its neighbours 1 Cu at 2.65, 1 Ru at 2.78, 1 Cu at 2.83 Å", "adatom's_Bader_charge_e": 0.29, "adatom's_Hirshfeld_moment_muB": 2.21, "cell's_moment_muB": 2.85, "change_in_the_work_function_eV": -0.18, "adatom's_rough_share_of_the_motion_along_the_path": 0.6, "atoms_around_the_adatom_A": "Ru 0.00 0.00 0.00; Cu 0.68 0.71 -2.24; Cu -0.61 -1.51 -2.06; I -2.09 -1.62 0.47; I 0.46 2.71 0.42; Cu -1.82 0.66 -2.02; I 2.70 -0.70 0.38; Cu 1.88 -1.51 -2.00; Cu -0.61 2.87 -2.01; Cu 3.18 0.67 -2.02; Cu 1.90 2.88 -2.01; Cu -3.15 -1.51 -1.99; Cu -0.62 -0.06 -4.12"}, "other site 1": {"energy_over_the_lowest_site_eV": 0.014, "nearest_neighbours_A": "1 Cu at 2.40, 1 Cu at 2.60, 1 Cu at 2.68, 1 I at 2.71, 1 I at 2.72, 1 I at 2.94", "height_over_the_clean_slab's_outermost_atom_A": -0.24, "most_displaced_atom_of_the_slab": "I, by 1.62 Å, with its neighbours 1 Ru at 2.71, 1 Cu at 2.75, 1 Cu at 2.77, 1 Cu at 3.06 Å", "adatom's_Bader_charge_e": 0.25, "adatom's_Hirshfeld_moment_muB": 2.0, "cell's_moment_muB": 2.61, "change_in_the_work_function_eV": -0.13, "atoms_around_the_adatom_A": "Ru 0.00 0.00 0.00; Cu 0.98 0.41 -2.15; Cu -1.59 0.36 -2.02; Cu -0.34 -1.77 -1.98; I -1.59 2.14 0.46; I 0.93 -2.52 0.43; I 2.58 1.36 0.39; Cu -0.32 2.56 -1.96; Cu 2.20 -1.79 -1.98; Cu -2.83 -1.78 -1.97; Cu 2.22 2.60 -1.97; Cu 3.49 0.40 -1.97; Cu -0.32 -0.34 -4.06"}, "other site 2": {"energy_over_the_lowest_site_eV": 0.041, "place": "0.3 Å from a bridge", "nearest_neighbours_A": "1 Cu at 2.41, 1 Cu at 2.46, 1 I at 2.67, 1 I at 2.68, 1 Cu at 2.71", "height_over_the_clean_slab's_outermost_atom_A": -0.31, "most_displaced_atom_of_the_slab": "I, by 0.67 Å", "adatom's_Bader_charge_e": 0.18, "adatom's_Hirshfeld_moment_muB": 1.82, "cell's_moment_muB": 2.26, "change_in_the_work_function_eV": -0.15, "atoms_around_the_adatom_A": "Ru 0.00 0.00 0.00; Cu -0.38 1.20 -2.05; Cu 0.89 -1.10 -2.02; I 2.61 0.11 0.57; I -2.61 -0.25 0.51; Cu -1.61 -1.04 -1.92; Cu 2.10 1.13 -1.86; Cu -2.89 1.14 -1.89; Cu -0.37 -3.21 -1.91; Cu 0.89 3.34 -1.91; Cu 3.40 -1.03 -1.88; Cu 0.90 0.42 -4.00; I -0.37 4.10 0.33; Cu -1.65 3.34 -1.91"}, "other site 3": {"energy_over_the_lowest_site_eV": 0.067, "nearest_neighbours_A": "1 Cu at 2.42, 1 Cu at 2.45, 2 I at 2.68, 1 Cu at 2.78", "height_over_the_clean_slab's_outermost_atom_A": -0.3, "most_displaced_atom_of_the_slab": "I, by 1.29 Å, with its neighbours 1 Cu at 2.62, 1 Cu at 2.67, 1 Cu at 2.76 Å", "adatom's_Bader_charge_e": 0.19, "adatom's_Hirshfeld_moment_muB": 1.79, "cell's_moment_muB": 2.21, "change_in_the_work_function_eV": -0.14, "atoms_around_the_adatom_A": "Ru 0.00 0.00 0.00; Cu -0.78 -1.01 -2.05; Cu 0.57 1.22 -2.04; I -1.47 2.17 0.55; I 1.53 -2.14 0.52; Cu 1.78 -0.96 -1.90; Cu -1.97 1.17 -1.87; Cu 0.53 -3.16 -1.89; Cu 3.07 1.17 -1.93; Cu -3.28 -0.96 -1.93; Cu -0.74 3.38 -1.89; I 3.15 2.51 0.32; Cu -0.74 0.48 -4.00; I -3.40 -2.30 0.33; Cu -2.00 -3.16 -1.91"}, "rearranged structure": {"energy_over_the_lowest_site_eV": -0.214, "nearest_neighbours_A": "1 Cu at 2.52, 1 Cu at 2.53, 2 I at 2.72, 2 I at 2.73, 1 Cu at 2.97, 1 Cu at 3.00", "height_over_the_clean_slab's_outermost_atom_A": -0.16, "most_displaced_atom_of_the_slab": "I, by 2.28 Å, with its neighbours 1 Cu at 2.65, 1 Ru at 2.73, 1 Cu at 2.83, 1 Cu at 2.95 Å", "adatom's_Bader_charge_e": 0.15, "adatom's_Hirshfeld_moment_muB": 0.11, "cell's_moment_muB": 0.15, "change_in_the_work_function_eV": -0.19, "atoms_around_the_adatom_A": "Ru 0.00 0.00 0.00; Cu 0.65 -1.08 -2.18; Cu -0.60 1.12 -2.18; I -2.67 -0.34 0.34; I 2.68 0.35 0.34; I -0.41 2.68 0.29; I 0.43 -2.68 0.30; Cu -1.85 -1.07 -2.06; Cu 1.89 1.11 -2.06; Cu -3.15 1.11 -2.04; Cu -0.62 -3.29 -2.06; Cu 3.20 -1.08 -2.04; Cu 0.66 3.34 -2.06"}}, "in_the_other_searches": {"PBEsol": {"lowest site": {"nearest_neighbours_A": "1 Cu at 2.41, 1 Cu at 2.53, 2 I at 2.63, 1 I at 2.68, 1 Cu at 2.69", "size_of_the_adatom's_moment_muB": 0.62}, "saddle of the easiest hop": {"nearest_neighbours_A": "1 Cu at 2.36, 1 Cu at 2.46, 2 I at 2.62, 1 Cu at 2.79", "size_of_the_adatom's_moment_muB": 1.17}}, "RPBE": {"lowest site": {"nearest_neighbours_A": "1 Cu at 2.45, 1 Cu at 2.60, 2 I at 2.70, 1 Cu at 2.83, 1 I at 2.88", "size_of_the_adatom's_moment_muB": 1.42}, "saddle of the easiest hop": {"nearest_neighbours_A": "1 Cu at 2.45, 1 Cu at 2.53, 2 I at 2.68, 1 Cu at 2.94", "size_of_the_adatom's_moment_muB": 1.63}}}, "clean_surface": {"work_function_eV": {"r²SCAN+rVV10": 4.79, "PBEsol": 4.62, "RPBE": 4.7}}, "free_atom": {"moment_muB": {"r²SCAN+rVV10": 4.0, "PBEsol": 4.0, "RPBE": 4.0}}, "notes_on_the_results": {"doubts": ["The search met a structure in which the atom has gone beneath the surface, or displaced or reacted with its atoms, and which is 0.21 eV lower in r²SCAN+rVV10, 0.53 eV lower in PBEsol and 0.29 eV lower in RPBE. So any barriers are those of a metastable adatom, and the barrier to that structure, which wasn't calculated, may be lower.", "The methods give the adatom unlike spins at its lowest site, with 1.9 μB in r²SCAN+rVV10, 0.6 μB in PBEsol and 1.4 μB in RPBE."]}, "run_times": ["r²SCAN+rVV10 relaxation of a bulk metal in the DFT code (1 atoms): 8 s on 8 vCPUs (AMD EPYC).", "r²SCAN+rVV10 relaxation of a clean slab (68 atoms): 356 s on 16 vCPUs (AMD EPYC).", "search for sites and paths on the learned potential PET-MAD-S v1.6.0 (69 atoms): 622 s on 8 vCPUs (Intel Xeon).", "r²SCAN+rVV10 single points that steer the search in the DFT code, 31 runs (69 atoms): 104 to 914 s each on 16 vCPUs (AMD EPYC, AMD EPYC 9755, AMD EPYC 9R45, Intel Xeon, Intel Xeon 6975P-C, Intel Xeon Platinum 8488C).", "search for sites and paths on the learned potential PET-OMat-S v1.0.0, corrected to the DFT points so far, 2 runs (69 atoms): 565 to 1,963 s each on 8 vCPUs (AMD EPYC).", "search for sites and paths on the learned potential PET-OMat-S v1.0.0, corrected to the DFT points so far, 20 runs (69 atoms): 262 to 2,140 s each on 16 vCPUs (AMD EPYC, Intel Xeon).", "r²SCAN+rVV10 points that settle a minimum, and its search for lower states, in the DFT code, 6 runs (69 atoms): 447 to 1,322 s each on 16 vCPUs (Intel Xeon, Intel Xeon 6975P-C, Intel Xeon Platinum 8488C).", "r²SCAN+rVV10 points that settle a saddle, and its search for lower states, in the DFT code, 12 runs (69 atoms): 594 to 2,669 s each on 16 vCPUs (AMD EPYC, AMD EPYC 9755, Intel Xeon, Intel Xeon 6975P-C).", "r²SCAN+rVV10 single point of a clean slab, with the search for lower states, in the DFT code (68 atoms): 346 s on 16 vCPUs (AMD EPYC).", "r²SCAN+rVV10 states of a free atom in the DFT code (1 atoms): 40 s on 8 vCPUs (AMD EPYC).", "r²SCAN+rVV10 single points for the adatom's vibrations in the DFT code, 2 runs (69 atoms): 885 to 1,025 s each on 16 vCPUs (AMD EPYC, Intel Xeon).", "PBEsol relaxation of a bulk metal in the DFT code (1 atoms): 7 s on 8 vCPUs (AMD EPYC).", "PBEsol relaxation of a clean slab, 2 runs (68 atoms): 26 to 322 s each on 16 vCPUs (AMD EPYC).", "PBEsol single point of a clean slab, with the search for lower states, in the DFT code (68 atoms): 230 s on 16 vCPUs (AMD EPYC).", "PBEsol states of a free atom in the DFT code (1 atoms): 14 s on 8 vCPUs (AMD EPYC).", "PBEsol points that settle a minimum, and its search for lower states, in the DFT code, 5 runs (69 atoms): 379 to 754 s each on 16 vCPUs (AMD EPYC, AMD EPYC 9755, Intel Xeon, Intel Xeon 6975P-C).", "PBEsol points that settle a saddle, and its search for lower states, in the DFT code, 8 runs (69 atoms): 310 to 595 s each on 16 vCPUs (AMD EPYC, Intel Xeon, Intel Xeon 6975P-C).", "PBEsol single points that steer the search in the DFT code, 10 runs (69 atoms): 99 to 210 s each on 16 vCPUs (AMD EPYC, Intel Xeon, Intel Xeon 6975P-C).", "RPBE relaxation of a bulk metal in the DFT code (1 atoms): 6 s on 8 vCPUs (AMD EPYC).", "RPBE relaxation of a clean slab, 2 runs (68 atoms): 28 to 236 s each on 16 vCPUs (AMD EPYC).", "RPBE single point of a clean slab, with the search for lower states, in the DFT code (68 atoms): 294 s on 16 vCPUs (AMD EPYC).", "RPBE states of a free atom in the DFT code (1 atoms): 16 s on 8 vCPUs (AMD EPYC).", "RPBE points that settle a minimum, and its search for lower states, in the DFT code, 7 runs (69 atoms): 217 to 2,223 s each on 16 vCPUs (AMD EPYC, AMD EPYC 9755, Intel Xeon, Intel Xeon 6975P-C).", "RPBE points that settle a saddle, and its search for lower states, in the DFT code, 15 runs (69 atoms): 360 to 4,748 s each on 16 vCPUs (AMD EPYC, AMD EPYC 9755, Intel Xeon, Intel Xeon 6975P-C).", "RPBE single points that steer the search in the DFT code, 20 runs (69 atoms): 54 to 305 s each on 16 vCPUs (AMD EPYC, AMD EPYC 9755, Intel Xeon, Intel Xeon 6975P-C, Intel Xeon Platinum 8375C)."]}